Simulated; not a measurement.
{"formula": "Ca5Te4Se", "space_group": "Immm", "property": "lattice thermal conductivity", "of": {"temperature_K": 300}, "method": {"name": "the phonons' Boltzmann equation with three-phonon, four-phonon and isotope scattering, and wave-like tunnelling between branches, on forces from r²SCAN+rVV10", "program": "The DFT code, phono3py 4.13 and FourPhonon 1.3, with our own scripts for the force constants", "known_error": "In our test of r²SCAN near 300 K on 44 crystals that are bonded in three dimensions, it lay typically 13% above single crystals' measured values and 50% above polycrystals', and one in ten was off by a factor of 2."}, "notes": ["Te and Se are ordered here on sites with like surroundings, over which a real sample may mix them at random. The conductivity is the ordered model's. Scattering by disorder is left out, so the disordered alloy's may be several times lower, above all where it mixes unlike masses.", "The conductivity is a mean over directions, for the perfect lattice as it is at 0 K, whether or not that survives to this temperature.", "The force constants were fitted to the forces in 128 randomly displaced supercells, with Born charges found by perturbation theory with r²SCAN.", "The strongest bonds set the cubic forces' share, which says little of a loosely held atom.", "The carriers' medians are weighted by the heat that each mode carries, and that of the free path needn't be the product of the other two. These medians follow whichever modes still carry the heat, so more scattering can raise them.", "Branches are counted from the lowest at each wavevector.", "The phonons' mesh has 990 wavevectors, and a listed mode's share of the heat is that of all its equivalent wavevectors together. The modes nearest Γ also stand for the longer waves that the mesh misses, so their shares, and those of the lowest frequencies, depend on the mesh.", "Tunnelling between branches is in the conductivity, and is left out of the shares of the heat and of the medians.", "An element's sites are numbered in the order in which the structure lists them.", "Wavevectors q are in the reciprocal axes of the conventional cell.", "The values leave out spin–orbit coupling.", "The remaining notes are on the crystal's structure and ground state.", "The gap in r²SCAN+rVV10 is typically 20 to 30% too narrow, by our tests.", "With spin–orbit coupling a gap in r²SCAN+rVV10 is usually too narrow, so it needn't be nearer the real one than the gap without."], "structure": {"cell": {"a": 4.417, "b": 6.276, "c": 22.169}, "sites": [["Ca", "2a", 0, 0, 0], ["Ca", "4i", 0, 0, 0.2018], ["Ca", "4i", 0, 0, 0.4077], ["Te", "4j", 0.5, 0, 0.0995], ["Te", "4j", 0.5, 0, 0.3034], ["Se", "2d", 0.5, 0, 0.5]], "relaxed_in": "r²SCAN+rVV10", "starting_structure": "a calculated one from the Alexandria database"}, "values": {"conductivity_W_per_m_K": 7.0, "conductivity_by_axis_W_per_m_K": {"a": 7.2, "b": 8.1, "c": 5.7}, "isotopically_pure_conductivity_W_per_m_K": 7.2, "conductivity_in_100_nm_grains_W_per_m_K": 3.8, "conductivity_by_axis_within_one_100_nm_grain_W_per_m_K": {"a": 3.9, "b": 4.7, "c": 2.7}, "frequency_below_which_heat_is_carried_in_100_nm_grains_cm-1": {"50%": 65, "90%": 99}, "percent_of_heat_by_the_lowest_three_branches_in_100_nm_grains": 49, "lattice_thermal_diffusivity_mm2_per_s": 5.4, "isochoric_heat_capacity_MJ_per_m3_K": 1.3, "heat_carriers": {"median_free_path_nm": 53, "median_speed_km_per_s": 2.1, "median_lifetime_ps": 24, "percent_of_heat_capacity_that_carries_half_the_heat": 1.5}, "frequency_below_which_heat_is_carried_cm-1": {"50%": 45, "90%": 86}, "percent_of_heat_by_frequency_cm-1": {"0 to 20": 23, "20 to 40": 22, "40 to 60": 20, "60 to 80": 21, "80 to 100": 9, "100 to 120": 2, "over 120": 3}, "percent_of_heat_by_branch": {"1": 38, "2": 17, "3": 14, "4": 7, "5": 4, "6": 4, "7 to 30": 16}, "modes_that_carry_the_most_heat": [{"branch": 1, "at": "q = (1/15, 1/11, 1/3)", "equivalent_wavevectors": 8, "frequency_cm-1": 19, "speed_km_per_s": 2.2, "lifetime_ps": 370, "percent_of_heat": 3.9}, {"branch": 1, "at": "q = (0, 0, 1/3)", "equivalent_wavevectors": 2, "frequency_cm-1": 11, "speed_km_per_s": 2.3, "lifetime_ps": 910, "percent_of_heat": 3.5}, {"branch": 1, "at": "q = (1/15, 0, 1/3)", "equivalent_wavevectors": 4, "frequency_cm-1": 16, "speed_km_per_s": 2.1, "lifetime_ps": 580, "percent_of_heat": 3.4}, {"branch": 1, "at": "q = (0, 1/11, 0)", "equivalent_wavevectors": 2, "frequency_cm-1": 11, "speed_km_per_s": 2.2, "lifetime_ps": 960, "percent_of_heat": 3.3}, {"branch": 1, "at": "q = (1/15, 0, 0)", "equivalent_wavevectors": 2, "frequency_cm-1": 11, "speed_km_per_s": 2.2, "lifetime_ps": 800, "percent_of_heat": 3.0}, {"branch": 2, "at": "q = (0, 1/11, 0)", "equivalent_wavevectors": 2, "frequency_cm-1": 11, "speed_km_per_s": 2.2, "lifetime_ps": 800, "percent_of_heat": 2.8}, {"branch": 2, "at": "q = (1/15, 0, 1/3)", "equivalent_wavevectors": 4, "frequency_cm-1": 16, "speed_km_per_s": 2.1, "lifetime_ps": 450, "percent_of_heat": 2.7}, {"branch": 1, "at": "q = (1/15, 2/11, 1/3)", "equivalent_wavevectors": 8, "frequency_cm-1": 26, "speed_km_per_s": 2.1, "lifetime_ps": 190, "percent_of_heat": 1.6}], "heat_capacity_weighted_anharmonic_linewidth_percent_of_frequency": 1.7, "cubic_forces_at_classical_thermal_displacements_percent_of_harmonic": 20, "four_phonon_percent_of_heat_carrying_phonons_scattering": 10, "tunnelling_percent_of_conductivity": 3}, "ground_state": {"method": "r²SCAN+rVV10", "program": "dft", "energy_above_hull_meV_per_atom": 17, "magnetic_order": "none"}, "notes_on_the_results": {"notes": ["The conductivity would be 12% higher without four-phonon scattering, and unchanged in the relaxation-time approximation.", "Our own correction for the longest sound waves, which phono3py's mesh samples poorly, gives 11% of the conductivity.", "The grains' walls are taken to scatter every phonon. The conductivity in grains includes 0.22 W/(m K) of tunnelling, which was calculated again with the walls' scattering added to the modes' widths. The values by axis within one grain include tunnelling.", "Tunnelling isn't calculated again for the mean values without four-phonon scattering and with one isotope of each element, but is held at 0.22 W/(m K).", "By the fitted force constants, the lowest optical mode at Γ is 58 cm⁻¹, moving the atoms mostly along b, with 81% of its kinetic energy on Te (58% on Te1 and 23% on Te2) and 19% on Ca (14% on Ca3); and the lowest mode of the waves that double the cell, at the zone-boundary point q = (0, 0, 1), is 32 cm⁻¹, moving the atoms mostly along b, with 77% of its kinetic energy on Te (57% on Te2 and 21% on Te1) and 23% on Ca (17% on Ca2). Under 40 cm⁻¹ the fit can be off by tens of cm⁻¹, and can hide a weak instability. A mode can be low because its atoms are heavy, so these shares needn't show which atom is held most loosely.", "A separate calculation of its harmonic spectrum, by frozen waves, found no imaginary mode at its own wavevectors."]}, "run_times": {"this_property": ["Drawing of randomly displaced supercells: 1 s on 4 vCPUs (AMD EPYC).", "r²SCAN+rVV10 single point, 132 runs: from 8 s (30 atoms, 12 k-points) to 26 s (50 atoms, 8 k-points) on 16 vCPUs, summing to 34 min.", "r²SCAN DFPT permittivity and Born charges with their ground state (10 atoms, 64 k-points, further k-points of its own for the field's response): 43 s on 16 vCPUs (AMD EPYC).", "phono3py and FourPhonon, phonon Boltzmann transport with three-phonon scattering and randomly sampled four-phonon processes, after a fit of force constants to given forces (10 atoms, 990 three-phonon q-points): 13 min on 16 vCPUs (AMD EPYC).", "Together these used 13 vCPU-hours."]}}